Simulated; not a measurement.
{"formula": "Mg2SeS", "space_group": "P-4m2", "property": "refractive index and optical absorption", "method": {"name": "r²SCAN by independent particles, moved to HSE06's gap, without excitons, local fields, phonons or spin–orbit coupling", "program": "dft", "known_error": "In our tests on 54 crystals with direct gaps over 1.2 eV, it missed the refractive index measured below the gap by 3% on average, while Abbe numbers were about a quarter too high, and absorption near the edge was often only half the measured."}, "notes": ["The onsets share the error of HSE06's gap. In our tests on 150 semiconductors to which it gave 1 to 4 eV, HSE06 missed the measured gap by 0.3 eV on average, and was up to about 1 eV too narrow in ionic ones.", "The remaining notes are on the crystal's structure and ground state.", "The gap in r²SCAN is typically 20 to 30% too narrow, by our tests."], "caution": "Some of these results are doubtful; see the notes after them.", "values": {"refractive_index_at_long_wavelengths": 2.03, "electronic_permittivity": 4.1, "refractive_index_at_589_nm": 2.09, "refractive_index_at_589_nm_by_polarisation": {"across c": 2.09, "along c": 2.1}, "birefringence_at_long_wavelengths": 0.005, "birefringence_at_589_nm": 0.006, "abbe_number": 21, "onset_of_direct_absorption_at_1_per_μm_eV": 3.9, "onset_above_band_gap_eV": 0.07, "onset_of_direct_absorption_at_10_per_μm_eV": 5.09, "direct_absorption_at_589_nm_per_μm": 0, "efficiency_of_an_ideal_solar_cell_0.5_μm_thick_by_direct_absorption_percent": 0.1}, "structure": {"cell": {"a": 4.106, "c": 5.797}, "sites": [["Mg", "2g", 0, 0.5, 0.2627], ["Se", "1a", 0, 0, 0], ["S", "1c", 0.5, 0.5, 0.5]], "relaxed_in": "r²SCAN", "starting_structure": "a calculated one from the Materials Project"}, "ground_state": {"method": "r²SCAN", "program": "dft", "energy_above_hull_meV_per_atom": 26, "magnetic_order": "none"}, "notes_on_the_results": {"notes": ["Every transition is moved up by 0.35 eV, which makes the least direct gap 3.83 eV, as in HSE06. That is also its band gap.", "The transition across r²SCAN's least direct gap, at Γ, is allowed: its Kane energy 2|p|²/m is 4.20 eV, as a mean over polarisations (6.3 across c and 0.00 along c). That is summed over the 2 transitions within about 0.03 eV of the lowest. Another strong transition lies only 0.11 eV higher, and isn't counted.", "Some polarisation reaches 1 per μm at 3.86 eV, and at 3.95 eV all of them do, a spread of 0.09 eV. By axis, it is first reached at 3.86 eV across c and 3.95 eV along c.", "Up to 11 eV, the mean ε₂, smoothed, has peaks of 9.3 at 6.5 eV and 8.1 at 8.2 eV.", "Spin–orbit coupling, which is left out, narrows the band gap by 0.09 eV, and may move the onsets by as much."]}, "run_times": {"this_property": ["HSE06 single point (4 atoms, 64 k-points): 5 s on 16 vCPUs (AMD EPYC).", "r²SCAN single point with independent-particle optics, 2 runs (4 atoms, 245 k-points): 7 s (1 k-point for the optics, 9 empty bands) and 25 s (19 empty bands) on 4 vCPUs (AMD EPYC).", "Together these used 3.5 vCPU-minutes."]}}